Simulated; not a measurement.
{"material": "amorphous Si₁₅Sn₉Se₇₆", "family": "selector and phase-change alloys", "design": {"base": "Se", "second": "Si", "second_percent": 15, "third": "Sn", "third_percent": 9, "fourth": null, "fourth_percent": 0}, "nominal_atomic_percent": {"Se": 76.0, "Si": 15.0, "Sn": 9.0}, "method": "One cell of this glass, which learned potentials quenched from the melt and DFT then relaxed. One cell's values scatter about the glass's. The melts were cooled under a load, which was chosen to bring six trial glasses near their measured densities. So fast a quench leaves more disorder than a real glass has, and the composition may really crystallise or unmix. VASP then calculated the cells in r²SCAN+rVV10 at one k-point, without spin. A cell counts as relaxed if no force is over 0.15 eV/Å. A learned potential proposes how the ions follow a strain or a field, and directions in which it slides are pinned. That can leave one cell's modulus a fifth too high. The moduli are Voigt's averages, an upper bound. Neighbours are counted within 0.4 Å of the sum of their covalent radii but not across four-membered rings, and their means are over the atoms. The mean bond length averages each kind of bond's median. The formation energy is from the elements' crystals and molecules, whose runs had their own cutoff and k-meshes, with no correction. The electrons' responses are plain r²SCAN's. The spectrum is of independent electrons on a finer mesh, with the empty bands raised by HSE06's shift. Tauc's line is fitted where α is 100,000 to 400,000 per cm. The index is at 1550 nm, from that spectrum alone. The index leaves out the defects' absorption, below the Tauc gap or under 0.25 eV in r²SCAN. A nearly gapless cell's index can be a fifth from the others'.", "check_against_measurements": {"summary": "Against measurements on chalcogenide films and glasses, this method's mean error, and its root-mean-square error in a change, were: density 3% low and 4% (32 cases, and 1 with no value); Young's modulus 14% low and 20% (32 cases); index 7% high and 11% (18 cases); dielectric constant κ 4% high and 24% (8 cases, and 2 with no value); Tauc gap 22% low and 29% (27 cases). Over amorphous materials of all sorts, they were 1% high and 2% for 50 bond lengths, and 1% high and 13% for 53 coordination numbers. Between like materials the Tauc gap did no better than predicting no change. There were too few cases to judge dielectric constant κ. No formation energy or thermal conductivity was compared.", "properties": {"density": {"bar": "met", "least_change_taken_as_resolved": "10%"}, "Young's modulus": {"bar": "missed, with an error in a change of 20%, against a bar of 13% and 44% for predicting no change", "least_change_taken_as_resolved": "22%"}, "refractive index": {"bar": "missed, with an error in a change of 11%, against a bar of 3.5% and 22% for predicting no change", "least_change_taken_as_resolved": "13%"}, "mean bond length": {"bar": "missed, with an error in a change of 2.7% among films, against a bar of 2% and 22% for predicting no change", "least_change_taken_as_resolved": "4%"}, "mean coordination number": {"bar": "missed, with an error in a change of 13% (15% among films), against a bar of 10% and 69% for predicting no change", "least_change_taken_as_resolved": "17%"}}, "failed": {"Tauc gap, between like materials": "an error in a change of 29%, against a bar of 9% and 24% for predicting no change"}}, "atoms_in_the_cell": {"Se": 76, "Si": 15, "Sn": 9}, "density_g_per_cm3": 4.128, "youngs_modulus_gpa": 16.2, "mean_coordination": 2.5, "mean_bond_length_angstrom": 2.393, "formation_energy_ev_per_atom": -0.241, "bulk_modulus_gpa": 12.8, "shear_modulus_gpa": 6.284, "failures": [], "structure_from_the_learned_potential": {"cubic_cell_side_angstrom": 14.421, "positions_angstrom": {"Se": [[0.62, 2.41, 12.54], [4.757, 13.028, 9.911], [7.069, 2.943, 13.84], [8.997, 5.41, 4.833], [12.278, 2.277, 0.388], [11.36, 4.448, 8.05], [7.992, 2.71, 10.884], [13.1, 13.921, 11.13], [5.758, 7.453, 5.526], [2.684, 5.677, 2.899], [10.634, 7.352, 0.682], [13.734, 7.528, 10.692], [0.127, 5.574, 7.511], [10.81, 8.469, 4.402], [8.922, 9.157, 7.141], [11.188, 6.8, 8.101], [9.268, 10.595, 13.342], [8.725, 2.22, 8.643], [1.463, 12.433, 11.92], [7.341, 7.651, 13.865], [1.484, 8.732, 14.05], [4.751, 10.553, 1.986], [7.719, 0.399, 4.25], [0.066, 5.489, 0.137], [12.003, 7.664, 2.518], [0.561, 11.053, 3.234], [6.785, 9.717, 9.98], [9.051, 12.563, 8.742], [7.06, 13.6, 0.233], [3.539, 7.741, 8.744], [0.382, 6.016, 2.396], [11.471, 10.532, 10.196], [11.898, 0.331, 9.14], [9.306, 13.81, 0.888], [1.072, 10.605, 10.501], [8.574, 2.18, 2.953], [1.103, 0.342, 9.375], [3.493, 7.777, 0.263], [14.374, 8.669, 5.349], [2.256, 8.416, 5.256], [3.801, 0.771, 6.321], [3.992, 2.21, 11.065], [4.51, 1.81, 2.131], [8.247, 10.488, 2.487], [3.529, 4.224, 14.204], [2.736, 11.337, 6.914], [13.446, 12.76, 6.737], [2.293, 0.271, 4.582], [11.276, 13.535, 12.539], [10.044, 5.058, 0.731], [4.236, 0.789, 12.969], [10.518, 1.097, 6.454], [12.699, 0.157, 3.596], [13.854, 9.369, 7.555], [3.789, 4.181, 8.216], [6.121, 5.269, 2.526], [10.293, 12.054, 5.343], [11.636, 11.324, 1.976], [6.689, 1.48, 7.851], [6.054, 3.688, 5.574], [12.663, 4.006, 9.957], [10.019, 2.43, 11.963], [4.228, 12.408, 3.295], [0.926, 2.322, 2.014], [11.225, 4.448, 11.723], [0.786, 12.663, 1.496], [1.95, 5.518, 11.193], [2.578, 4.405, 4.786], [14.104, 2.09, 6.584], [4.585, 11.425, 14.258], [12.231, 3.609, 3.953], [7.552, 5.852, 8.293], [6.536, 11.943, 6.142], [4.81, 9.734, 11.172], [5.631, 5.638, 11.141], [12.996, 10.126, 13.316]], "Si": [[7.104, 5.654, 6.096], [11.221, 11.257, 12.348], [3.782, 5.736, 9.824], [13.433, 9.75, 11.11], [13.789, 0.27, 7.872], [12.251, 1.72, 5.266], [9.594, 11.551, 0.999], [7.498, 3.999, 3.857], [10.241, 10.549, 3.634], [13.119, 2.089, 2.506], [2.57, 3.594, 12.229], [4.913, 2.436, 14.416], [8.658, 11.36, 6.808], [13.416, 7.294, 8.403], [14.368, 3.174, 0.15]], "Sn": [[2.554, 6.2, 6.785], [2.995, 13.539, 8.155], [5.102, 7.616, 12.645], [6.546, 8.175, 7.894], [2.032, 11.269, 14.147], [1.119, 12.478, 5.301], [5.963, 14.151, 2.515], [7.508, 5.289, 0.413], [6.7, 13.372, 8.268]]}}, "structure_relaxed_by_dft": {"cubic_cell_side_angstrom": 14.444, "positions_angstrom": {"Se": [[0.583, 2.454, 12.617], [4.863, 13.121, 9.884], [7.023, 2.914, 13.746], [8.853, 5.588, 4.69], [12.28, 2.254, 0.488], [11.524, 4.521, 8.158], [8.314, 2.189, 10.883], [13.259, 13.879, 11.223], [5.516, 7.335, 5.558], [2.608, 5.725, 2.895], [10.503, 7.289, 0.571], [13.795, 7.548, 10.705], [0.287, 5.642, 7.553], [10.947, 8.486, 4.254], [8.678, 9.078, 6.972], [11.295, 6.861, 8.041], [9.389, 10.545, 13.404], [9.083, 2.191, 8.534], [1.608, 12.457, 11.94], [7.369, 7.628, 13.788], [1.517, 8.739, 14.123], [4.609, 10.646, 2.172], [7.85, 0.523, 4.149], [14.42, 5.531, 0.174], [12.001, 7.73, 2.259], [0.477, 11.125, 3.237], [6.753, 9.632, 10.006], [9.104, 12.451, 8.782], [6.996, 13.522, 0.206], [3.521, 7.769, 8.775], [0.294, 6.075, 2.45], [11.572, 10.582, 10.267], [11.994, 0.227, 9.357], [9.26, 13.878, 0.752], [1.172, 10.596, 10.557], [8.529, 2.297, 2.749], [1.249, 0.483, 9.26], [3.551, 7.815, 0.321], [14.435, 8.75, 5.319], [2.296, 8.498, 5.236], [3.977, 0.605, 6.076], [3.936, 2.196, 11.103], [4.493, 1.766, 2.124], [8.257, 10.606, 2.489], [3.519, 4.211, 14.264], [2.719, 11.38, 6.959], [13.453, 12.772, 6.79], [1.878, 0.554, 5.023], [11.469, 13.517, 12.716], [9.937, 4.977, 0.765], [4.166, 0.763, 12.993], [10.213, 0.952, 6.241], [12.881, 0.159, 3.738], [13.909, 9.411, 7.558], [3.846, 4.196, 8.172], [5.973, 5.277, 2.371], [10.372, 11.939, 5.422], [11.659, 11.465, 1.997], [6.91, 1.574, 7.933], [6.084, 3.599, 5.448], [12.717, 4.122, 10.139], [10.259, 2.271, 12.117], [4.245, 12.536, 3.474], [0.924, 2.412, 2.067], [11.166, 4.424, 11.865], [0.761, 12.73, 1.489], [1.956, 5.508, 11.194], [2.554, 4.407, 4.765], [13.698, 2.197, 6.841], [4.549, 11.46, 14.414], [12.133, 3.578, 4.002], [7.512, 5.803, 8.227], [6.624, 12.157, 6.103], [4.812, 9.764, 11.261], [5.65, 5.674, 11.108], [13.119, 10.082, 13.361]], "Si": [[7.003, 5.609, 6.04], [11.343, 11.242, 12.435], [3.785, 5.711, 9.81], [13.541, 9.758, 11.139], [13.829, 0.213, 7.952], [12.088, 1.687, 5.292], [9.627, 11.633, 0.985], [7.432, 4.094, 3.7], [10.277, 10.569, 3.601], [13.166, 2.105, 2.587], [2.554, 3.602, 12.281], [4.893, 2.399, 14.428], [8.642, 11.304, 6.805], [13.53, 7.334, 8.401], [14.345, 3.224, 0.203]], "Sn": [[2.714, 6.251, 6.664], [3.13, 13.619, 8.085], [5.077, 7.613, 12.667], [6.332, 8.091, 7.953], [1.996, 11.281, 14.208], [1.12, 12.514, 5.314], [6.013, 14.183, 2.508], [7.435, 5.268, 0.31], [6.847, 13.464, 8.297]]}}, "run_times": ["melt and quench on a learned NEP in LAMMPS, and an anneal on PET-MAD-S 1.6, 6 runs (100 atoms): 787 to 1,818 s each on 4 vCPUs (AMD EPYC, Intel Xeon).", "r²SCAN+rVV10 relaxation in VASP, 6 runs (100 atoms): 661 to 2,188 s each on 16 vCPUs (AMD EPYC).", "r²SCAN response to a field in VASP, 2 runs (100 atoms): 2,185 to 2,579 s each on 16 vCPUs (AMD EPYC).", "r²SCAN+rVV10 force constants in VASP, 2 runs (100 atoms): 715 to 790 s each on 16 vCPUs (AMD EPYC).", "r²SCAN+rVV10 elastic constants in VASP, 6 runs (100 atoms): 908 to 1,581 s each on 16 vCPUs (AMD EPYC).", "HSE06 levels in VASP, 4 runs (100 atoms): 181 to 250 s each on 16 vCPUs (AMD EPYC).", "r²SCAN optical spectrum in VASP, 4 runs (100 atoms): 663 to 875 s each on 16 vCPUs (AMD EPYC).", "r²SCAN response to a field in VASP, with no result, 2 runs: 99 to 142 s each on 16 vCPUs (AMD EPYC)."]}